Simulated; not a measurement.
{"formula": "NaAuBr4", "space_group": "P2_1/c", "property": "electric field gradients and quadrupole couplings", "method": {"name": "r²SCAN+rVV10", "program": "dft", "known_error": "These runs use's own PAW data, which differ from the ground state's."}, "notes": ["The gradients are for atoms at rest. Vzz is the tensor's principal value of largest size. A coupling is the size of eQVzz/h, for the isotope's tabulated quadrupole moment Q (Stone, IAEA, INDC(NDS)-0833, 2021). A site's number counts its element's sites in the structure's order.", "Spin–orbit coupling is left out, which can move the gradients at and beside Au. In our tests it moved some heavy elements' by next to nothing, and Bi's in Bi₂Se₃ by over half.", "The remaining notes are on the crystal's structure and ground state.", "In our tests on compounds of Rh, Ir, Pd, Pt or Au with oxygen or a halogen, the gap in r²SCAN+rVV10 was typically 30 to 50% narrower than HSE06's, which may itself be too wide."], "caution": "Some of these results are doubtful; see the notes after them.", "values": {"sites": {"Na": {"Vzz_1e21_V_per_m2": 0.51, "asymmetry": 0.9, "isotope": "23Na", "quadrupole_coupling_size_MHz": 1.29, "highest_NQR_line_MHz": 0.728}, "Au": {"Vzz_1e21_V_per_m2": -0.75, "asymmetry": 0.85, "Vzz_axis": "at 22° to its shortest bond (to Br)", "isotope": "197Au", "quadrupole_coupling_size_MHz": 9.93, "highest_NQR_line_MHz": 5.52}, "Br1": {"Vzz_1e21_V_per_m2": 56.7, "asymmetry": 0.1, "isotope": "79Br", "quadrupole_coupling_size_MHz": 423, "highest_NQR_line_MHz": 212}, "Br2": {"Vzz_1e21_V_per_m2": 57.5, "asymmetry": 0.11, "isotope": "79Br", "quadrupole_coupling_size_MHz": 429, "highest_NQR_line_MHz": 215}}}, "structure": {"cell": {"a": 6.91, "b": 4.222, "c": 13.352, "beta": 117.81}, "sites": [["Na", "2a", 0, 0, 0], ["Au", "2d", 0.5, 0, 0.5], ["Br", "4e", 0.2001, 0.1846, 0.8552], ["Br", "4e", 0.3201, 0.4967, 0.1209]], "relaxed_in": "r²SCAN+rVV10", "starting_structure": "a calculated one from the Open Quantum Materials Database"}, "ground_state": {"method": "r²SCAN+rVV10", "program": "dft", "energy_above_hull_meV_per_atom": 0, "magnetic_order": "none"}, "notes_on_the_results": {"notes": ["By Löwdin's projections in the DFT code, Au's d orbitals hold 9.37 electrons, and dxy + dx²−y² − (dxz + dyz)/2 − dz² is +0.17, with z along the axis of Vzz. These counts move charge from anions to cations, so they compare only between sites with like neighbours, and to about 0.03 electron. A positive imbalance makes Vzz more positive, but uneven p orbitals, which aren't counted, often outweigh it.", "The gradient at Au is less sure than the known error says. Those of linear gold(I) were 11 to 38% too small, and those of square-planar gold(III) up to 1.9 mm/s off, most of all where the measured one is near zero.", "Where the asymmetry is near 1, Vzz's sign and axis say little.", "The remaining notes are on the crystal's structure and ground state.", "Learned potentials relaxed some other structures of this formula and put them higher, and DFT didn't calculate them, so one may still be lower."]}, "run_times": {"this_property": ["r²SCAN+rVV10 single point with electric field gradients (12 atoms, 126 k-points): 39 s on 4 vCPUs (Intel Xeon).", "r²SCAN+rVV10 single point (12 atoms, 126 k-points): 10 s on 16 vCPUs (AMD EPYC).", "Together these used 5.3 vCPU-minutes."]}}